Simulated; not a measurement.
{"formula": "Ce", "space_group": "Fm-3m", "property": "plasma frequency and Fermi velocity", "method": {"name": "r²SCAN", "program": "The DFT code and BoltzTraP2 26.3.1", "known_error": "In our tests on 28 metals, its plasma frequencies missed the measured ones by 13% in the median and were mostly too high, most of all in the magnets Fe and FeSn, at 1.7 and 2.6 times the measured."}, "notes": ["BoltzTraP2 interpolated the bands from 4285 irreducible k-points. The sums over the Fermi surface are at 300 K, without spin–orbit coupling. The plasma frequency is Drude's, unscreened. All electrons are taken to have one mean free path λ, which isn't calculated. Correlations that make electrons heavier are left out.", "Where Ce's 4f states lie at the Fermi level, their correlation can make the real velocity and plasma frequency far lower.", "The remaining notes are on the crystal's structure and ground state.", "r²SCAN leaves the 4f electron of trivalent Ce at the Fermi level, which can make an insulator a metal. A partly filled 4f shell has several states in r²SCAN, and a calculation can end in one that is up to 0.1 eV per atom above the lowest."], "caution": "The crystal's structure or ground state is in some doubt; see the notes after the results.", "values": {"plasma_frequency_eV": 4.69, "rms_fermi_velocity_1e5_m_per_s": 3.74, "resistivity_times_mean_free_path_1e-16_ohm_m2": 9.46}, "structure": {"cell": {"a": 4.664}, "sites": [["Ce", "4a", 0, 0, 0]], "relaxed_in": "r²SCAN", "starting_structure": "a measured one from the Crystallography Open Database"}, "ground_state": {"method": "r²SCAN", "program": "dft", "energy_above_hull_meV_per_atom": 0, "magnetic_order": "none"}, "notes_on_the_results": {"notes": ["On their own k-mesh, these sums have 1.52 states per eV and atom at the Fermi level.", "The remaining notes are on the crystal's structure and ground state.", "Its volume ends 26% smaller and its cell's a ends 10% shorter than in the measured structure from which it began, which is beyond the usual error."]}, "run_times": {"this_property": ["r²SCAN single point with band energies, 9 runs (1 atom, 12×12×12 k-mesh): from 3 s (bands at 104 k-points) to 14 s (bands at 4,285 k-points) on 4 vCPUs (AMD EPYC), summing to 44 s.", "BoltzTraP2, band interpolation and Boltzmann transport, 4 runs (1 atom, 4 bands): from 13 s (104 irreducible k-points) to 64 s (1,540 irreducible k-points) on 4 vCPUs (AMD EPYC), summing to 2.0 min.", "BoltzTraP2, band interpolation and Boltzmann transport (1 atom, 4 bands, 4,285 irreducible k-points): 3.7 min on 32 vCPUs (AMD EPYC).", "Together these used 2.2 vCPU-hours."]}}